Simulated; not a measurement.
{"formula": "RbKCaCl4", "space_group": "I4mm", "property": "electric field gradients and quadrupole couplings", "method": {"name": "r²SCAN+rVV10", "program": "dft", "known_error": "In our tests on 74 crystals, 83 quadrupole couplings of various elements lay typically 10% from the measured ones, and within 25% four times in five, though small ones can be far off."}, "notes": ["The gradients are for atoms at rest. Vzz is the tensor's principal value of largest size. A coupling is the size of eQVzz/h, for the isotope's tabulated quadrupole moment Q (Stone, IAEA, INDC(NDS)-0833, 2021). A site's number counts its element's sites in the structure's order.", "The remaining notes are on the crystal's structure and ground state.", "The gap of a halide in r²SCAN+rVV10 is typically 25 to 35% too narrow, by our tests."], "caution": "Some of these results are doubtful; see the notes after them.", "values": {"sites": {"Rb": {"Vzz_1e21_V_per_m2": -2.71, "asymmetry": 0.0, "isotope": "87Rb", "quadrupole_coupling_size_MHz": 8.74, "highest_NQR_line_MHz": 4.37}, "K": {"Vzz_1e21_V_per_m2": -1.06, "asymmetry": 0.0, "isotope": "39K", "quadrupole_coupling_size_MHz": 1.54, "highest_NQR_line_MHz": 0.771}, "Ca": {"Vzz_1e21_V_per_m2": -0.47, "asymmetry": 0.0, "isotope": "43Ca", "quadrupole_coupling_size_MHz": 0.467, "highest_NQR_line_MHz": 0.1}, "Cl1": {"Vzz_1e21_V_per_m2": 1.37, "asymmetry": 0.0, "Vzz_axis": "along c (towards a neighbouring Ca)", "isotope": "35Cl", "quadrupole_coupling_size_MHz": 2.7, "highest_NQR_line_MHz": 1.35}, "Cl2": {"Vzz_1e21_V_per_m2": 0.69, "asymmetry": 0.0, "Vzz_axis": "along c (towards a neighbouring Ca)", "isotope": "35Cl", "quadrupole_coupling_size_MHz": 1.36, "highest_NQR_line_MHz": 0.68}, "Cl3": {"Vzz_1e21_V_per_m2": -1.88, "asymmetry": 0.93, "Vzz_axis": "along c", "isotope": "35Cl", "quadrupole_coupling_size_MHz": 3.72, "highest_NQR_line_MHz": 2.11}}}, "structure": {"cell": {"a": 5.27, "c": 16.097}, "sites": [["Rb", "2a", 0, 0, 0], ["K", "2a", 0, 0, 0.2809], ["Ca", "2a", 0, 0, 0.6395], ["Cl", "2a", 0, 0, 0.4716], ["Cl", "2a", 0, 0, 0.806], ["Cl", "4b", 0, 0.5, 0.1427]], "relaxed_in": "r²SCAN+rVV10", "starting_structure": "a calculated one from the Alexandria database"}, "ground_state": {"method": "r²SCAN+rVV10", "program": "dft", "energy_above_hull_meV_per_atom": 48, "magnetic_order": "none"}, "notes_on_the_results": {"notes": ["By Löwdin's projections, Cl1's p orbital along the axis of Vzz holds 1.87 electrons, and the two across it 1.92 each on average; Cl2's p orbital along the axis of Vzz holds 1.87 electrons, and the two across it 1.92 each on average; Cl3's p orbital along the axis of Vzz holds 1.90 electrons, and the two across it 1.86 each on average. These counts move charge from anions to cations, so they compare only between sites with like neighbours, and to about 0.03 electron. In our tests an imbalance of under 0.2 electron followed the gradient poorly.", "Where the asymmetry is near 1, Vzz's sign and axis say little."]}, "run_times": {"this_property": ["r²SCAN+rVV10 single point with electric field gradients (7 atoms, 200 k-points): 24 s on 4 vCPUs (Intel Xeon).", "r²SCAN+rVV10 single point (7 atoms, 200 k-points): 30 s on 4 vCPUs (Intel Xeon).", "Together these used 3.6 vCPU-minutes."]}}